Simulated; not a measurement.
{"formula": "ScAuSn", "space_group": "F-43m", "property": "self-trapping of a carrier as a small polaron", "of": {"carrier": "electron"}, "method": {"name": "r²SCAN supercell at one k-point, searched from several distortions in PBEsol, with the carrier's self-interaction avoided by taking its energy from an orbital of the distorted, neutral cell and its forces from a run with a twentieth of it", "program": "VASP 6.6.1, with our DFT code for the permittivities", "known_error": "In 34 cases in oxides and halides, of which only three were free holes, it agreed with measurement on whether a carrier traps itself."}, "notes": ["A starting distortion around a single atom was calculated for Sc and Au, and for no other element.", "The values leave out spin–orbit coupling.", "The remaining notes are on the crystal's structure and ground state.", "In an intermetallic compound, boride, carbide or silicide of a transition metal, the gap in r²SCAN can be too wide as well as too narrow.", "With spin–orbit coupling a gap in r²SCAN is usually too narrow, so it needn't be nearer the real one than the gap without."], "values": {"trapping_energy_eV": 0.0}, "structure": {"cell": {"a": 6.464}, "sites": [["Sc", "4a", 0, 0, 0], ["Au", "4c", 0.25, 0.25, 0.25], ["Sn", "4b", 0.5, 0.5, 0.5]], "relaxed_in": "r²SCAN", "starting_structure": "a measured one from the Crystallography Open Database"}, "ground_state": {"method": "r²SCAN", "program": "our DFT code", "energy_above_hull_meV_per_atom": 0, "magnetic_order": "none"}, "notes_on_the_results": {"notes": ["The supercell has 48 atoms, and its images lie 11.2 Å apart. In that cell, at one mean-value k-point, away from Γ, VASP relaxed two starting distortions with PBEsol, in which none bound the electron, and then the likeliest of them with r²SCAN. In r²SCAN, at that k-point, the undistorted cell's lowest empty orbital is 55% on Sc, 31% on Au and 15% on Sn, counting only what lies within spheres about the atoms, which would miss much of it if it is s-like.", "No self-trapped electron was found. From the likeliest starting structure it spread too far to count as localised in both functionals, even when the forces that it exerts on the atoms were artificially increased. So the trapping energy is given as 0. A large polaron, wider than the cell, isn't ruled out."]}, "run_times": {"this_property": ["Our DFT code, r²SCAN single point (3 atoms, 5×5×5 k-mesh): 7 s on 4 vCPUs (AMD EPYC).", "Our DFT code, r²SCAN DFPT Γ-point phonons, permittivity and Born charges with their ground state (3 atoms, 7×7×7 k-mesh, further k-points of its own for the field's response): 19 s on 4 vCPUs (AMD EPYC)."]}}